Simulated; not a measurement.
{"formula": "CrVO4", "space_group": "C2/m", "property": "infrared spectrum", "method": {"name": "r²SCAN+U (U = 1 eV on Cr and 1 eV on V), from the harmonic vibrations at Γ and the Born charges, with those charges from Berry phases, and with the electronic permittivity in HSE06", "program": "dft", "known_error": "In our tests of r²SCAN on 200 measured infrared and Raman lines of 41 crystals, half of the frequencies were within 1.6% and nine in ten within 7%, soft ones worst, but no intensity was compared with a measurement; none of those tests was on a magnet."}, "notes": ["In our tests HSE06's electronic permittivity was 5% below the measured one in MnO, and 7 to 25% below PBEsol+U's in four oxides.", "By symmetry, the optical modes are 19Ag + 17Bg, seen in Raman spectra alone; and 14Au + 19Bu, seen in infrared spectra alone.", "Only a few kinds of bond are examined in naming a mode's motion, so it may also stretch others.", "The lines are at their harmonic, transverse frequencies. Stability away from Γ wasn't calculated. Intensities are areas, averaged over directions and for a mole of the formula as it's written. A relative one has the largest as 100, and is null where symmetry forbids the line. Brackets give the direction of the field that is absorbed. Only the main shares of the kinetic energy are given.", "The remaining notes are on the crystal's structure and ground state.", "A real form can lie above another if it is made at high pressure or temperature. DFT can also misrank two forms, as r²SCAN puts rutile above anatase, and hcp Co above bcc.", "In our tests on oxides, the gap in r²SCAN with a U missed measured ones by 0.5 eV on average, and was about as often too wide as too narrow.", "r²SCAN+U can choose the wrong magnetic order, or give one to a crystal that really has none."], "caution": "Some of these results are doubtful; see the notes after them.", "values": {"infrared_active_lines": 33, "strongest_line_cm-1": 628, "its_intensity_km_per_mol": 1231, "total_intensity_km_per_mol": 6596, "highest_polar_longitudinal_frequency_cm-1": 1043, "lines": [{"frequency_cm-1": 86, "symmetry": "Bg", "relative_intensity": null, "raman_active": true, "kinetic_energy": "O 70%, Cr 26%", "motion": "turns VO₄ groups"}, {"frequency_cm-1": 111, "symmetry": "Bg", "relative_intensity": null, "raman_active": true, "kinetic_energy": "O 77%, V 15%", "motion": "turns VO₄ groups"}, {"frequency_cm-1": 132, "symmetry": "Bu (⊥ b)", "relative_intensity": 0, "raman_active": false, "kinetic_energy": "O 38%, V 34%, Cr 28%", "motion": "shifts VO₄ groups"}, {"frequency_cm-1": 138, "symmetry": "Bg", "relative_intensity": null, "raman_active": true, "kinetic_energy": "O 49%, V 27%, Cr 24%"}, {"frequency_cm-1": 139, "symmetry": "Ag", "relative_intensity": null, "raman_active": true, "kinetic_energy": "O 40%, V 32%, Cr 28%", "motion": "shifts VO₄ groups"}, {"frequency_cm-1": 142, "symmetry": "Au (∥ b)", "relative_intensity": 0, "raman_active": false, "kinetic_energy": "O 40%, V 39%, Cr 21%", "motion": "shifts VO₄ groups"}, {"frequency_cm-1": 150, "symmetry": "Ag", "relative_intensity": null, "raman_active": true, "kinetic_energy": "O 55%, V 24%, Cr 21%"}, {"frequency_cm-1": 155, "symmetry": "Bg", "relative_intensity": null, "raman_active": true, "kinetic_energy": "O 71%, V 18%"}, {"frequency_cm-1": 165, "symmetry": "Au (∥ b)", "relative_intensity": 0, "raman_active": false, "kinetic_energy": "O 95%", "motion": "turns VO₄ groups"}, {"frequency_cm-1": 170, "symmetry": "Bg", "relative_intensity": null, "raman_active": true, "kinetic_energy": "O 69%, V 26%"}, {"frequency_cm-1": 180, "symmetry": "Bu (⊥ b)", "relative_intensity": 0, "raman_active": false, "kinetic_energy": "O 78%"}, {"frequency_cm-1": 184, "symmetry": "Bg", "relative_intensity": null, "raman_active": true, "kinetic_energy": "O 46%, Cr 32%, V 22%"}, {"frequency_cm-1": 206, "symmetry": "Ag", "relative_intensity": null, "raman_active": true, "kinetic_energy": "O 43%, V 37%, Cr 20%"}, {"frequency_cm-1": 224, "symmetry": "Ag", "relative_intensity": null, "raman_active": true, "kinetic_energy": "O 51%, V 26%, Cr 23%"}, {"frequency_cm-1": 231, "symmetry": "Au (∥ b)", "relative_intensity": 0, "raman_active": false, "kinetic_energy": "O 91%", "motion": "turns VO₄ groups"}, {"frequency_cm-1": 239, "symmetry": "Bu (⊥ b)", "relative_intensity": 0, "raman_active": false, "kinetic_energy": "O 39%, Cr 34%, V 28%"}, {"frequency_cm-1": 252, "symmetry": "Ag", "relative_intensity": null, "raman_active": true, "kinetic_energy": "O 68%, Cr 19%"}, {"frequency_cm-1": 253, "symmetry": "Bg", "relative_intensity": null, "raman_active": true, "kinetic_energy": "O 58%, Cr 27%"}, {"frequency_cm-1": 254, "symmetry": "Bu (⊥ b)", "relative_intensity": 6, "raman_active": false, "kinetic_energy": "O 57%, Cr 28%"}, {"frequency_cm-1": 266, "symmetry": "Bu (⊥ b)", "relative_intensity": 2, "raman_active": false, "kinetic_energy": "O 86%", "motion": "turns VO₄ groups"}, {"frequency_cm-1": 267, "symmetry": "Au (∥ b)", "relative_intensity": 5, "raman_active": false, "kinetic_energy": "O 74%, Cr 24%"}, {"frequency_cm-1": 292, "symmetry": "Bu (⊥ b)", "relative_intensity": 0, "raman_active": false, "kinetic_energy": "O 79%, V 15%", "motion": "bends VO₄ groups"}, {"frequency_cm-1": 293, "symmetry": "Au (∥ b)", "relative_intensity": 1, "raman_active": false, "kinetic_energy": "O 86%", "motion": "bends VO₄ groups"}, {"frequency_cm-1": 302, "symmetry": "Ag", "relative_intensity": null, "raman_active": true, "kinetic_energy": "O 68%, V 18%", "motion": "bends VO₄ groups"}, {"frequency_cm-1": 310, "symmetry": "Au (∥ b)", "relative_intensity": 0, "raman_active": false, "kinetic_energy": "O 88%", "motion": "bends VO₄ groups"}, {"frequency_cm-1": 316, "symmetry": "Bg", "relative_intensity": null, "raman_active": true, "kinetic_energy": "O 78%, Cr 16%", "motion": "bends VO₄ groups"}, {"frequency_cm-1": 330, "symmetry": "Bu (⊥ b)", "relative_intensity": 7, "raman_active": false, "kinetic_energy": "O 78%", "motion": "bends VO₄ groups"}, {"frequency_cm-1": 343, "symmetry": "Bg", "relative_intensity": null, "raman_active": true, "kinetic_energy": "O 75%, Cr 21%"}, {"frequency_cm-1": 350, "symmetry": "Ag", "relative_intensity": null, "raman_active": true, "kinetic_energy": "O 55%, Cr 32%"}, {"frequency_cm-1": 356, "symmetry": "Au (∥ b)", "relative_intensity": 12, "raman_active": false, "kinetic_energy": "Cr 53%, O 28%, V 19%", "motion": "stretches Cr–O"}, {"frequency_cm-1": 363, "symmetry": "Bu (⊥ b)", "relative_intensity": 4, "raman_active": false, "kinetic_energy": "O 56%, Cr 43%"}, {"frequency_cm-1": 368, "symmetry": "Au (∥ b)", "relative_intensity": 0, "raman_active": false, "kinetic_energy": "O 83%, Cr 16%", "motion": "bends VO₄ groups"}, {"frequency_cm-1": 369, "symmetry": "Bu (⊥ b)", "relative_intensity": 8, "raman_active": false, "kinetic_energy": "O 41%, V 31%, Cr 28%", "motion": "stretches Cr–O"}, {"frequency_cm-1": 372, "symmetry": "Bg", "relative_intensity": null, "raman_active": true, "kinetic_energy": "O 39%, Cr 36%, V 25%", "motion": "stretches Cr–O"}, {"frequency_cm-1": 378, "symmetry": "Ag", "relative_intensity": null, "raman_active": true, "kinetic_energy": "O 69%, Cr 17%", "motion": "bends VO₄ groups"}, {"frequency_cm-1": 381, "symmetry": "Ag", "relative_intensity": null, "raman_active": true, "kinetic_energy": "O 51%, Cr 42%"}, {"frequency_cm-1": 381, "symmetry": "Bg", "relative_intensity": null, "raman_active": true, "kinetic_energy": "O 46%, Cr 42%", "motion": "stretches Cr–O"}, {"frequency_cm-1": 386, "symmetry": "Ag", "relative_intensity": null, "raman_active": true, "kinetic_energy": "O 91%", "motion": "bends VO₄ groups"}, {"frequency_cm-1": 390, "symmetry": "Bu (⊥ b)", "relative_intensity": 0, "raman_active": false, "kinetic_energy": "O 44%, Cr 40%, V 16%", "motion": "stretches Cr–O"}, {"frequency_cm-1": 402, "symmetry": "Au (∥ b)", "relative_intensity": 9, "raman_active": false, "kinetic_energy": "O 51%, Cr 29%, V 20%", "motion": "stretches Cr–O"}, {"frequency_cm-1": 404, "symmetry": "Ag", "relative_intensity": null, "raman_active": true, "kinetic_energy": "Cr 44%, O 44%", "motion": "stretches Cr–O"}, {"frequency_cm-1": 413, "symmetry": "Bu (⊥ b)", "relative_intensity": 18, "raman_active": false, "kinetic_energy": "Cr 59%, V 22%, O 20%", "motion": "stretches Cr–O"}, {"frequency_cm-1": 427, "symmetry": "Ag", "relative_intensity": null, "raman_active": true, "kinetic_energy": "O 65%, Cr 20%, V 15%", "motion": "bends VO₄ groups"}, {"frequency_cm-1": 435, "symmetry": "Bg", "relative_intensity": null, "raman_active": true, "kinetic_energy": "O 49%, Cr 32%, V 18%", "motion": "bends VO₄ groups"}, {"frequency_cm-1": 435, "symmetry": "Bu (⊥ b)", "relative_intensity": 0, "raman_active": false, "kinetic_energy": "O 58%, V 25%, Cr 17%", "motion": "bends VO₄ groups"}, {"frequency_cm-1": 458, "symmetry": "Bu (⊥ b)", "relative_intensity": 15, "raman_active": false, "kinetic_energy": "O 76%", "motion": "bends VO₄ groups"}, {"frequency_cm-1": 462, "symmetry": "Bg", "relative_intensity": null, "raman_active": true, "kinetic_energy": "O 78%", "motion": "bends VO₄ groups"}, {"frequency_cm-1": 466, "symmetry": "Au (∥ b)", "relative_intensity": 7, "raman_active": false, "kinetic_energy": "O 88%", "motion": "bends VO₄ groups"}, {"frequency_cm-1": 473, "symmetry": "Ag", "relative_intensity": null, "raman_active": true, "kinetic_energy": "O 88%", "motion": "bends VO₄ groups"}, {"frequency_cm-1": 491, "symmetry": "Bg", "relative_intensity": null, "raman_active": true, "kinetic_energy": "O 86%", "motion": "bends VO₄ groups"}, {"frequency_cm-1": 502, "symmetry": "Au (∥ b)", "relative_intensity": 37, "raman_active": false, "kinetic_energy": "O 90%", "motion": "bends VO₄ groups"}, {"frequency_cm-1": 508, "symmetry": "Bu (⊥ b)", "relative_intensity": 46, "raman_active": false, "kinetic_energy": "O 84%", "motion": "bends VO₄ groups"}, {"frequency_cm-1": 525, "symmetry": "Ag", "relative_intensity": null, "raman_active": true, "kinetic_energy": "O 91%", "motion": "bends VO₄ groups"}, {"frequency_cm-1": 628, "symmetry": "Bu (⊥ b)", "relative_intensity": 100, "raman_active": false, "kinetic_energy": "O 73%, V 27%", "motion": "stretches V–O antisymmetrically"}, {"frequency_cm-1": 670, "symmetry": "Ag", "relative_intensity": null, "raman_active": true, "kinetic_energy": "O 78%, V 21%", "motion": "stretches V–O antisymmetrically"}, {"frequency_cm-1": 678, "symmetry": "Bg", "relative_intensity": null, "raman_active": true, "kinetic_energy": "O 72%, V 28%", "motion": "stretches V–O antisymmetrically"}, {"frequency_cm-1": 724, "symmetry": "Bu (⊥ b)", "relative_intensity": 29, "raman_active": false, "kinetic_energy": "O 75%, V 24%", "motion": "stretches V–O antisymmetrically"}, {"frequency_cm-1": 747, "symmetry": "Au (∥ b)", "relative_intensity": 16, "raman_active": false, "kinetic_energy": "O 82%, V 17%", "motion": "stretches V–O"}, {"frequency_cm-1": 776, "symmetry": "Ag", "relative_intensity": null, "raman_active": true, "kinetic_energy": "O 82%, V 17%", "motion": "stretches V–O"}, {"frequency_cm-1": 864, "symmetry": "Bg", "relative_intensity": null, "raman_active": true, "kinetic_energy": "O 70%, V 30%", "motion": "stretches V–O antisymmetrically"}, {"frequency_cm-1": 868, "symmetry": "Bu (⊥ b)", "relative_intensity": 45, "raman_active": false, "kinetic_energy": "O 72%, V 28%", "motion": "stretches V–O antisymmetrically"}, {"frequency_cm-1": 892, "symmetry": "Bg", "relative_intensity": null, "raman_active": true, "kinetic_energy": "O 68%, V 32%", "motion": "stretches V–O antisymmetrically"}, {"frequency_cm-1": 900, "symmetry": "Ag", "relative_intensity": null, "raman_active": true, "kinetic_energy": "O 78%, V 22%", "motion": "stretches V–O antisymmetrically"}, {"frequency_cm-1": 921, "symmetry": "Au (∥ b)", "relative_intensity": 0, "raman_active": false, "kinetic_energy": "O 88%", "motion": "stretches V–O"}, {"frequency_cm-1": 939, "symmetry": "Ag", "relative_intensity": null, "raman_active": true, "kinetic_energy": "O 91%", "motion": "stretches V–O"}, {"frequency_cm-1": 942, "symmetry": "Bu (⊥ b)", "relative_intensity": 7, "raman_active": false, "kinetic_energy": "O 94%", "motion": "stretches V–O"}, {"frequency_cm-1": 943, "symmetry": "Au (∥ b)", "relative_intensity": 84, "raman_active": false, "kinetic_energy": "O 77%, V 23%", "motion": "stretches V–O antisymmetrically"}, {"frequency_cm-1": 946, "symmetry": "Bu (⊥ b)", "relative_intensity": 71, "raman_active": false, "kinetic_energy": "O 75%, V 25%", "motion": "stretches V–O antisymmetrically"}, {"frequency_cm-1": 950, "symmetry": "Ag", "relative_intensity": null, "raman_active": true, "kinetic_energy": "O 94%", "motion": "stretches V–O"}]}, "structure": {"cell": {"a": 9.802, "b": 8.846, "c": 6.821, "beta": 107.36}, "sites": [["Cr", "4g", 0, 0.1796, 0], ["Cr", "4i", 0.2024, 0, 0.3575], ["V", "4h", 0, 0.2514, 0.5], ["V", "4i", 0.2743, 0, 0.8986], ["O", "4i", 0.1395, 0, 0.0408], ["O", "4i", 0.2069, 0, 0.6401], ["O", "8j", 0.0456, 0.153, 0.2996], ["O", "8j", 0.1347, 0.3402, 0.0274], ["O", "8j", 0.1447, 0.3535, 0.6107]], "relaxed_in": "r²SCAN+U (U = 1 eV on Cr and 1 eV on V)", "starting_structure": "a measured one from the Crystallography Open Database"}, "ground_state": {"method": "r²SCAN+U", "program": "dft", "energy_above_hull_meV_per_atom": 12, "magnetic_order": "antiferromagnetic"}, "notes_on_the_results": {"notes": ["The second strongest line, at 943 cm⁻¹, is 84% as strong as the strongest, so a small error could make them change places.", "The Born charges, as means over directions and each element's atoms, are 3.99 for Cr, 4.25 for V and −2.06 for O. A line's dipole needn't follow from the mean Born charges, since their principal values run from 2.98 to 4.58 for Cr, from 3.59 to 5.33 for V and from −4.31 to −0.66 for O.", "The remaining notes are on the crystal's structure and ground state.", "The crystal lies 12 meV per atom above another structure of this formula, a measured one (COD 1537316) in space group Cmcm."]}, "run_times": {"this_property": ["r²SCAN+U finite-difference Γ-point phonons with their ground state (48 atoms, 30 k-points, spin-polarised): 86 min on 16 vCPUs (AMD EPYC).", "r²SCAN+U single point with Berry-phase polarisation, 41 runs (48 atoms, 75 k-points, spin-polarised): 7.0 to 20 min each on 16 vCPUs (AMD EPYC), summing to 10 h.", "HSE06 single point (48 atoms, 9 k-points, spin-polarised): 99 s on 16 vCPUs (AMD EPYC).", "HSE06 DFPT permittivity and Born charges with their ground state (48 atoms, 9 k-points, spin-polarised): 43 min on 32 vCPUs (AMD EPYC).", "Together these used 211 vCPU-hours."]}}